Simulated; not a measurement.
{"formula": "TaNi4", "space_group": "I4/m", "property": "relaxed structure and formation energy", "method": {"name": "r²SCAN", "program": "dft", "known_error": "On alloys and other crystals with few anions or none in our tests, it missed measured formation enthalpies by 0.05 eV per atom and volumes by 1.5% on average. Its competing phases and elements may have used any of our builds. Put on one zero, their energies agreed within 0.13 meV per atom in nine of ten, but about one magnetic run in fifty ended in another state."}, "notes": ["A learned potential took the relaxation's first steps, and DFT finished it. No distortion of lower symmetry was looked for, except any that an order of spins or orbitals brings, so the crystal may be unstable against one.", "The values with spin–orbit coupling rest on a further run, with no atom moved and the spins started along c. All the others leave it out.", "The hull is built from a list of measured and predicted phases of these elements, in the same method. Most of those were relaxed by a learned potential and then loosely by DFT, which in a few left the potential's cell as it was.", "In our tests the cohesive energies of 22 transition metals missed by 0.4 eV per atom on average, and a compound carries its elements' errors in proportion.", "The states at the Fermi level are averaged over about 0.1 eV.", "The formation energy is relative to bcc Ta and ferromagnetic fcc Ni.", "Our list of phases has no other structure of this formula, so none was compared."], "caution": "Some of these results are doubtful; see the notes after them.", "structure": {"cell": {"a": 5.748, "c": 3.549}, "sites": [["Ta", "2a", 0, 0, 0], ["Ni", "8h", 0.1933, 0.4043, 0]], "relaxed_in": "r²SCAN", "before_relaxation": {"source": "a calculated one from the Alexandria database", "space_group": "I4/m", "cell": {"a": 5.813, "c": 3.588}, "sites": [["Ta", "2a", 0, 0, 0], ["Ni", "8h", 0.1938, 0.4035, 0]]}}, "values": {"formation_energy_eV_per_atom": -0.218, "energy_above_hull_meV_per_atom": 55, "cohesive_energy_eV_per_atom": 5.53, "band_gap_eV": 0.0, "states_at_fermi_level_per_eV_per_atom": 1.18, "unenhanced_sommerfeld_coefficient_mJ_per_K2_per_mol_of_atoms": 2.79, "density_g_per_cm3": 11.77, "volume_Å3_per_atom": 11.73, "magnetic_order": "ferromagnetic", "kind_of_order_is_decided_in_this_method": false, "net_moment_μB_per_formula_unit": 0.34, "formation_energy_with_spin_orbit_eV_per_atom": -0.223, "band_gap_with_spin_orbit_eV": 0.0, "dimensions_of_bonding": 3, "is_polar": false, "nearest_neighbours_Å": {"Ni–Ni": 2.48, "Ta–Ni": 2.56}, "neighbours": {"Ta": "12 Ni (8 at 2.56 and 4 at 2.58 Å) [cuboctahedron]", "Ni": "9 Ni at 2.48 to 2.61 Å and 3 Ta (2 at 2.56 and 1 at 2.58 Å) [cuboctahedron]"}, "shortest_distances_of_other_pairs_Å": {"Ta–Ta": 3.55}, "lowest_mixture_of_other_formulas": [{"formula": "TaNi3", "space_group": "I4/mmm", "share_of_atoms": 0.8, "formation_energy_eV_per_atom": -0.341, "structure_is_from": "the Materials Project"}, {"formula": "Ni", "share_of_atoms": 0.2}], "energy_above_that_mixture_meV_per_atom": 55}, "notes_on_the_results": {"notes": ["The relaxed crystal is itself among the listed phases, one from Alexandria.", "The magnetic order is undecided, since the lowest states are too close to rank with confidence. DFT often gives a metal weak moments that the real one lacks, so this one's may not be real.", "Its states at the Fermi level have no value with spin–orbit coupling, since the ground state and the further runs with it and without it don't all have the same net moment, which may or may not be the coupling's doing.", "The moments vanish in a run with spin–orbit coupling, so the magnetic order that is given may exist only without it."]}, "run_times": {"relaxation_and_ground_state": ["The learned potential PET-OMat, first guess at the structure, which DFT may not use (5 atoms): 10 s on 4 vCPUs (AMD EPYC).", "r²SCAN single point, 7 runs: from 4 s (5 atoms, 160 k-points, spin-polarised) to 18 s (5 atoms, 1,440 k-points, spin-polarised) on 4 vCPUs, summing to 79 s.", "r²SCAN single point, 4 runs (spin-polarised, light settings): from 4 s to 6 s (both of those: 5 atoms, 648 k-points) on 16 vCPUs (AMD EPYC), summing to 21 s.", "r²SCAN relaxation (5 atoms, 768 k-points, spin-polarised, 6 steps): 12 s on 4 vCPUs (AMD EPYC 9R45).", "r²SCAN single point with band energies (5 atoms, 1,440 k-points, bands at 537 k-points, spin-polarised): 25 s on 4 vCPUs (AMD EPYC 9R45).", "r²SCAN single point with density of states (5 atoms, 375 k-points, 3,000-point k-mesh for the density of states, spin-polarised): 18 s on 4 vCPUs (Intel Xeon 6975P-C).", "r²SCAN+SOC single point with density of states (5 atoms, 375 k-points, 3,000-point k-mesh for the density of states): 3.4 min on 4 vCPUs (Intel Xeon 6975P-C).", "Together these used 29 vCPU-minutes."]}}